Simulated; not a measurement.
{"formula": "Mg2ZnTe3", "space_group": "Cc", "property": "point defect", "of": {"defect": "F on Te's site", "site": ["Te", "4a", 0.3824, 0.077, 0.1364]}, "method": {"name": "r²SCAN+rVV10 supercell at one k-point, searched from several starting structures in PBEsol, corrected for its size, and set against HSE06's band edges", "program": "VASP 6.6.1, with our DFT code for the band edges and the permittivity, and pydefect 0.10.1 for the correction", "known_error": "Twenty donors' levels were 0.15 eV from measured ones on average, but the seven deeper than 0.1 eV were 0.4 off and the worst 1.4; formation energies were 0.5 eV off for Schottky and Frenkel pairs, nearly all in halides, and a like calculation of neutral oxygen vacancies was 0.8 eV off."}, "notes": ["F₂ is taken as no richer than at 1000 K and 1 bar, and all else is at 0 K.", "The remaining notes are on the crystal's structure and ground state.", "The gap in r²SCAN+rVV10 is typically 20 to 30% too narrow, by our tests.", "With spin–orbit coupling a gap in r²SCAN+rVV10 is usually too narrow, so it needn't be nearer the real one than the gap without."], "caution": "Some of these results are doubtful; see the notes after them.", "values": {"host_band_gap_eV": 2.93, "stable_charges": [1, -1], "transition_levels": [{"charges": "+1/-1", "above_valence_band_eV": 1.82, "below_conduction_band_eV": 1.11}], "formation_energy_with_fermi_level_at_valence_band_top_eV": {"+1": 0.36, "-1": 4.0, "-2": 7.14, "-3": 10.16}, "formation_energy_with_fermi_level_in_mid_gap_eV": 1.83, "growth_for_these_energies": {"favours_the_defect": "most", "chemical_potentials_from_elements_at_0_K_eV": {"F": -5.31, "Te": -1.07}, "in_equilibrium_with": ["the phases into which the crystal would decompose, in its place", "elemental Zn", "solid MgTe from the Materials Project", "solid ZnTe from the Materials Project", "solid MgF₂ from the Materials Project"]}}, "structure": {"cell": {"a": 7.737, "b": 13.444, "c": 7.714, "beta": 109.17}, "sites": [["Mg", "4a", 0, 0.0841, 0], ["Mg", "4a", 0.0006, 0.253, 0.5006], ["Zn", "4a", 0.0012, 0.4199, 0.0014], ["Te", "4a", 0.3633, 0.4159, 0.1189], ["Te", "4a", 0.3799, 0.2421, 0.6199], ["Te", "4a", 0.3824, 0.077, 0.1364]], "relaxed_in": "r²SCAN+rVV10", "starting_structure": "a calculated one from the Alexandria database"}, "ground_state": {"method": "r²SCAN+rVV10", "program": "our DFT code", "energy_above_hull_meV_per_atom": 14, "magnetic_order": "none"}, "notes_on_the_results": {"notes": ["Charges from +1 to −3 were calculated, in a supercell of 48 atoms whose images lie 11.8 Å apart. There, at one mean-value k-point, away from Γ, VASP relaxed 22 defect structures with PBEsol, and then, with r²SCAN+rVV10, the best at each charge that the defect held. A relaxation stops, often at its first step in the second functional, once it is predicted to gain under 4 meV more in the first or 8 meV in the second, and that gain is counted. One that runs out of steps may have up to 50 meV left. The size correction (after Kumagai and Oba) uses a static permittivity of 8.2. Of three sites it is on the one that is lowest at a charge of +1, by 0.06 and 0.24 eV in PBEsol. Its other charges were started only there, and on another site its levels may differ.", "Aligned by the mean electrostatic potential, HSE06's valence-band top lies 0.27 eV below r²SCAN+rVV10's, and its conduction-band bottom 0.06 eV above r²SCAN+rVV10's, whose gap is 2.60 eV with the supercell's settings. These values leave out spin–orbit coupling, which narrows the ground state's gap by 0.25 eV. Unless it is said below, a deep level stays put while those edges move, so its depth changes by that edge's shift.", "The level (+1/−1) takes more than one electron at once (negative U), and there the charge 0 lies 0.18 eV higher with its electron self-trapped (and its self-interaction taken out).", "At a charge of +1, it has 2 Mg at 1.91 Å, where Te had 2 Zn at 2.65 Å and 2 Mg at 2.79 Å (of which 2 Zn are now 4.08 to 4.28 Å away), and lies 1.2 Å off the site, and 2 Zn atoms have moved 0.7 to 0.8 Å away from the defect's site. At a charge of −1, it has 2 Mg at 1.90 Å, where Te had 2 Zn at 2.65 Å and 2 Mg at 2.79 Å (of which 2 Zn are now 3.33 to 3.47 Å away), and lies 1.4 Å off the site, and one Zn atom has moved 1.4 Å off its site.", "At a charge of −3 it or the atoms near it can rearrange, but the best such structure that was found misses being stable by 0.30 eV where it comes nearest: it has 2 Mg at 1.92 Å, where Te had 2 Zn at 2.65 Å and 2 Mg at 2.79 Å (of which 2 Zn are now 3.37 to 3.46 Å away), and lies 2.3 Å off the site, and 2 Zn atoms have moved 1.5 Å towards the defect's site.", "These energies put the crystal 14 meV per atom above its competing phases of other formulas, which is within the functional's error, so it is taken as level with them, which narrows the chemical potentials' range or fixes them.", "The following capture's numbers are only for information, and aren't settled, since one of its two states is never stable. At a charge of 0 the defect can capture a hole from the valence-band top, which frees 2.00 eV. The atoms then move, by 8.9 amu^½ Å in mass-weighted distance, and give 1.02 eV to phonons, so the emission peaks at 0.98 eV. Of that relaxation, 0.09 eV is the correction for the cell's size, mostly for the ions' polarisation beyond it. The motion and its forces are only those within the cell. By the forces that set off that motion, the phonons' mean energy is 17 meV, and so the Huang–Rhys factor is 60. That makes the band 0.31 eV wide at half its height in the cold, and 0.55 eV at 300 K. The two states' parabolas cross 0.23 eV up, which is the classical barrier to capture without light. Any error in HSE06's gap passes into these energies. This capture is at the level (+1/0), 2.00 eV above the valence-band top and 0.93 eV below the conduction-band bottom. That isn't among the levels above, since the state at a charge of 0 misses being stable by 0.18 eV where it comes nearest. In that state the electron traps itself. 44% of its orbital is on one Zn, with 32% in all on three Te nearby. The Zn's 3 bonds to Te, of 2.57 Å, lengthen by 0.16 Å. The Zn moves 0.97 Å relative to those neighbours.", "With the Fermi level at the valence-band top, the formation energy is 2.36 eV at a charge of 0. By these runs that charge is never stable.", "The size correction reaches 2.2 eV, so the energy at a charge of −3 is less sure. Only the nearest neighbours are listed, so longer bonds may be left out. HSE06 often makes so wide a gap too narrow, by a few tenths of an eV or, in the widest, by over 2 eV, so levels may lie further from one edge or both than is given, and one just inside the true gap may be missed. The edges' error also passes into the formation energies of charged states, and of those with a shallow or localised carrier."]}, "run_times": {"this_property": ["Our DFT code, r²SCAN single point, 2 runs (12 atoms): 28 s (3×3×3 k-mesh) and 40 s (5×5×5 k-mesh) on 4 vCPUs.", "Our DFT code, r²SCAN single point with band energies, 3 runs (12 atoms): from 17 s (4×4×4 k-mesh, bands at 4 k-points) to 2.6 min (3×3×3 k-mesh, bands at 80 k-points) on 4 vCPUs, summing to 3.2 min.", "Our DFT code, HSE06 single point with band energies (12 atoms, 3×3×3 k-mesh, bands at 3 k-points): 75 s on 16 vCPUs (AMD EPYC).", "Our DFT code, r²SCAN DFPT Γ-point phonons, permittivity and Born charges with their ground state (12 atoms, 36 k-points, further k-points of its own for the field's response): 8.8 min on 4 vCPUs (Intel Xeon Platinum 8259CL).", "pydefect, finite-size charge corrections, 26 runs: 2 to 4 s each on 4 vCPUs, summing to 65 s.", "Its runs, timed or not, include those on the perfect crystal, and any on an element, but not those behind its hull of competing phases."]}}